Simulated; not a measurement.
{"formula": "K2Cu(CO3)2", "space_group": "Fdd2", "property": "infrared spectrum", "method": {"name": "r²SCAN, from the harmonic vibrations at Γ and the Born charges, with those charges from Berry phases, and with the electronic permittivity in HSE06", "program": "dft", "known_error": "In our tests of r²SCAN on 200 measured infrared and Raman lines of 41 crystals, half of the frequencies were within 1.6% and nine in ten within 7%, soft ones worst, but no intensity was compared with a measurement; none of those tests was on a magnet."}, "notes": ["In our tests HSE06's electronic permittivity was 5% below the measured one in MnO, and 7 to 25% below PBEsol+U's in four oxides.", "By symmetry, the optical modes are 16A2, seen in Raman spectra alone; and 15A1 + 16B1 + 16B2, seen in both Raman and infrared spectra.", "Only a few kinds of bond are examined in naming a mode's motion, so it may also stretch others.", "The lines are at their harmonic, transverse frequencies. Stability away from Γ wasn't calculated. Intensities are areas, averaged over directions and for a mole of the formula as it's written. A relative one has the largest as 100, and is null where symmetry forbids the line. Brackets give the direction of the field that is absorbed. Only the main shares of the kinetic energy are given.", "The remaining notes are on the crystal's structure and ground state.", "r²SCAN can choose the wrong magnetic order, or give one to a crystal that really has none."], "caution": "The crystal's structure or ground state is in some doubt; see the notes after the results.", "structure": {"cell": {"a": 11.368, "b": 17.724, "c": 6.112}, "sites": [["K", "16b", 0.0801, 0.2003, 0], ["Cu", "8a", 0, 0, 0.3068], ["C", "16b", 0.0816, 0.1268, 0.5096], ["O", "16b", 0.0617, 0.0892, 0.6798], ["O", "16b", 0.0815, 0.0957, 0.3165], ["O", "16b", 0.1, 0.1997, 0.5151]], "relaxed_in": "r²SCAN", "starting_structure": "a measured one from the Crystallography Open Database"}, "values": {"infrared_active_lines": 47, "strongest_line_cm-1": 1312, "its_intensity_km_per_mol": 2770, "total_intensity_km_per_mol": 6744, "highest_polar_longitudinal_frequency_cm-1": 1607, "lines": [{"frequency_cm-1": 56, "symmetry": "B1 (∥ a)", "relative_intensity": 0, "raman_active": true, "kinetic_energy": "O 64%, K 20%, C 15%", "motion": "shifts CO₃ groups"}, {"frequency_cm-1": 65, "symmetry": "B2 (∥ b)", "relative_intensity": 0, "raman_active": true, "kinetic_energy": "O 76%", "motion": "shifts CO₃ groups"}, {"frequency_cm-1": 76, "symmetry": "A2", "relative_intensity": null, "raman_active": true, "kinetic_energy": "O 52%, K 34%", "motion": "shifts CO₃ groups"}, {"frequency_cm-1": 81, "symmetry": "B1 (∥ a)", "relative_intensity": 0, "raman_active": true, "kinetic_energy": "O 54%, K 34%"}, {"frequency_cm-1": 83, "symmetry": "B2 (∥ b)", "relative_intensity": 0, "raman_active": true, "kinetic_energy": "K 60%, O 25%"}, {"frequency_cm-1": 87, "symmetry": "A1 (∥ c)", "relative_intensity": 0, "raman_active": true, "kinetic_energy": "K 70%, O 25%"}, {"frequency_cm-1": 104, "symmetry": "A2", "relative_intensity": null, "raman_active": true, "kinetic_energy": "O 48%, K 47%"}, {"frequency_cm-1": 109, "symmetry": "B2 (∥ b)", "relative_intensity": 0, "raman_active": true, "kinetic_energy": "K 61%, O 25%"}, {"frequency_cm-1": 116, "symmetry": "B1 (∥ a)", "relative_intensity": 0, "raman_active": true, "kinetic_energy": "K 50%, O 37%"}, {"frequency_cm-1": 117, "symmetry": "A2", "relative_intensity": null, "raman_active": true, "kinetic_energy": "Cu 43%, O 29%, K 27%"}, {"frequency_cm-1": 126, "symmetry": "A1 (∥ c)", "relative_intensity": 0, "raman_active": true, "kinetic_energy": "O 62%, K 28%"}, {"frequency_cm-1": 130, "symmetry": "A1 (∥ c)", "relative_intensity": 0, "raman_active": true, "kinetic_energy": "O 48%, K 30%, Cu 16%"}, {"frequency_cm-1": 131, "symmetry": "B2 (∥ b)", "relative_intensity": 0, "raman_active": true, "kinetic_energy": "O 39%, K 35%, Cu 23%"}, {"frequency_cm-1": 133, "symmetry": "A2", "relative_intensity": null, "raman_active": true, "kinetic_energy": "K 93%"}, {"frequency_cm-1": 146, "symmetry": "B1 (∥ a)", "relative_intensity": 0, "raman_active": true, "kinetic_energy": "K 64%, O 22%"}, {"frequency_cm-1": 150, "symmetry": "A2", "relative_intensity": null, "raman_active": true, "kinetic_energy": "K 53%, Cu 28%, O 16%"}, {"frequency_cm-1": 150, "symmetry": "A1 (∥ c)", "relative_intensity": 2, "raman_active": true, "kinetic_energy": "K 61%, O 36%"}, {"frequency_cm-1": 157, "symmetry": "A1 (∥ c)", "relative_intensity": 0, "raman_active": true, "kinetic_energy": "K 58%, O 34%"}, {"frequency_cm-1": 159, "symmetry": "B1 (∥ a)", "relative_intensity": 3, "raman_active": true, "kinetic_energy": "O 53%, K 43%"}, {"frequency_cm-1": 165, "symmetry": "B2 (∥ b)", "relative_intensity": 1, "raman_active": true, "kinetic_energy": "K 59%, O 20%, Cu 18%"}, {"frequency_cm-1": 169, "symmetry": "A1 (∥ c)", "relative_intensity": 0, "raman_active": true, "kinetic_energy": "O 46%, Cu 42%"}, {"frequency_cm-1": 171, "symmetry": "A2", "relative_intensity": null, "raman_active": true, "kinetic_energy": "O 63%, K 29%"}, {"frequency_cm-1": 176, "symmetry": "B2 (∥ b)", "relative_intensity": 1, "raman_active": true, "kinetic_energy": "O 79%", "motion": "turns CO₃ groups"}, {"frequency_cm-1": 184, "symmetry": "B1 (∥ a)", "relative_intensity": 1, "raman_active": true, "kinetic_energy": "O 49%, K 45%"}, {"frequency_cm-1": 187, "symmetry": "B2 (∥ b)", "relative_intensity": 0, "raman_active": true, "kinetic_energy": "O 58%, K 33%"}, {"frequency_cm-1": 195, "symmetry": "A1 (∥ c)", "relative_intensity": 3, "raman_active": true, "kinetic_energy": "O 73%"}, {"frequency_cm-1": 201, "symmetry": "A2", "relative_intensity": null, "raman_active": true, "kinetic_energy": "O 61%, Cu 19%"}, {"frequency_cm-1": 229, "symmetry": "A2", "relative_intensity": null, "raman_active": true, "kinetic_energy": "O 93%", "motion": "turns CO₃ groups"}, {"frequency_cm-1": 230, "symmetry": "B1 (∥ a)", "relative_intensity": 0, "raman_active": true, "kinetic_energy": "O 52%, Cu 25%"}, {"frequency_cm-1": 250, "symmetry": "B2 (∥ b)", "relative_intensity": 3, "raman_active": true, "kinetic_energy": "O 70%, Cu 16%"}, {"frequency_cm-1": 275, "symmetry": "B1 (∥ a)", "relative_intensity": 2, "raman_active": true, "kinetic_energy": "Cu 55%, O 42%"}, {"frequency_cm-1": 286, "symmetry": "A1 (∥ c)", "relative_intensity": 0, "raman_active": true, "kinetic_energy": "O 84%", "motion": "shifts CO₃ groups"}, {"frequency_cm-1": 287, "symmetry": "A2", "relative_intensity": null, "raman_active": true, "kinetic_energy": "O 86%"}, {"frequency_cm-1": 361, "symmetry": "B1 (∥ a)", "relative_intensity": 0, "raman_active": true, "kinetic_energy": "O 68%, Cu 27%"}, {"frequency_cm-1": 377, "symmetry": "A1 (∥ c)", "relative_intensity": 0, "raman_active": true, "kinetic_energy": "O 97%", "motion": "turns CO₃ groups"}, {"frequency_cm-1": 380, "symmetry": "B2 (∥ b)", "relative_intensity": 6, "raman_active": true, "kinetic_energy": "O 50%, Cu 45%", "motion": "stretches Cu–O"}, {"frequency_cm-1": 395, "symmetry": "A2", "relative_intensity": null, "raman_active": true, "kinetic_energy": "O 84%, C 15%", "motion": "shifts CO₃ groups"}, {"frequency_cm-1": 413, "symmetry": "B2 (∥ b)", "relative_intensity": 7, "raman_active": true, "kinetic_energy": "O 63%, Cu 30%", "motion": "stretches Cu–O"}, {"frequency_cm-1": 418, "symmetry": "B1 (∥ a)", "relative_intensity": 5, "raman_active": true, "kinetic_energy": "O 64%, Cu 28%", "motion": "stretches Cu–O"}, {"frequency_cm-1": 665, "symmetry": "A1 (∥ c)", "relative_intensity": 0, "raman_active": true, "kinetic_energy": "O 92%", "motion": "bends CO₃ groups"}, {"frequency_cm-1": 672, "symmetry": "A2", "relative_intensity": null, "raman_active": true, "kinetic_energy": "O 91%", "motion": "bends CO₃ groups"}, {"frequency_cm-1": 674, "symmetry": "B2 (∥ b)", "relative_intensity": 0, "raman_active": true, "kinetic_energy": "O 90%", "motion": "bends CO₃ groups"}, {"frequency_cm-1": 674, "symmetry": "B1 (∥ a)", "relative_intensity": 0, "raman_active": true, "kinetic_energy": "O 90%", "motion": "bends CO₃ groups"}, {"frequency_cm-1": 725, "symmetry": "A2", "relative_intensity": null, "raman_active": true, "kinetic_energy": "O 94%", "motion": "bends CO₃ groups"}, {"frequency_cm-1": 730, "symmetry": "B1 (∥ a)", "relative_intensity": 0, "raman_active": true, "kinetic_energy": "O 92%", "motion": "bends CO₃ groups"}, {"frequency_cm-1": 735, "symmetry": "B2 (∥ b)", "relative_intensity": 0, "raman_active": true, "kinetic_energy": "O 92%", "motion": "bends CO₃ groups"}, {"frequency_cm-1": 739, "symmetry": "A1 (∥ c)", "relative_intensity": 0, "raman_active": true, "kinetic_energy": "O 93%", "motion": "bends CO₃ groups"}, {"frequency_cm-1": 838, "symmetry": "A1 (∥ c)", "relative_intensity": 0, "raman_active": true, "kinetic_energy": "C 78%, O 22%", "motion": "bends CO₃ groups"}, {"frequency_cm-1": 839, "symmetry": "B1 (∥ a)", "relative_intensity": 3, "raman_active": true, "kinetic_energy": "C 76%, O 23%", "motion": "bends CO₃ groups"}, {"frequency_cm-1": 859, "symmetry": "B2 (∥ b)", "relative_intensity": 1, "raman_active": true, "kinetic_energy": "C 76%, O 24%", "motion": "bends CO₃ groups"}, {"frequency_cm-1": 861, "symmetry": "A2", "relative_intensity": null, "raman_active": true, "kinetic_energy": "C 76%, O 23%", "motion": "bends CO₃ groups"}, {"frequency_cm-1": 1062, "symmetry": "A2", "relative_intensity": null, "raman_active": true, "kinetic_energy": "O 98%", "motion": "stretches C–O symmetrically"}, {"frequency_cm-1": 1065, "symmetry": "B1 (∥ a)", "relative_intensity": 0, "raman_active": true, "kinetic_energy": "O 98%", "motion": "stretches C–O symmetrically"}, {"frequency_cm-1": 1068, "symmetry": "B2 (∥ b)", "relative_intensity": 3, "raman_active": true, "kinetic_energy": "O 98%", "motion": "stretches C–O symmetrically"}, {"frequency_cm-1": 1071, "symmetry": "A1 (∥ c)", "relative_intensity": 0, "raman_active": true, "kinetic_energy": "O 98%", "motion": "stretches C–O symmetrically"}, {"frequency_cm-1": 1298, "symmetry": "A1 (∥ c)", "relative_intensity": 24, "raman_active": true, "kinetic_energy": "C 75%, O 25%", "motion": "stretches C–O antisymmetrically"}, {"frequency_cm-1": 1312, "symmetry": "B2 (∥ b)", "relative_intensity": 100, "raman_active": true, "kinetic_energy": "C 75%, O 24%", "motion": "stretches C–O antisymmetrically"}, {"frequency_cm-1": 1320, "symmetry": "B1 (∥ a)", "relative_intensity": 13, "raman_active": true, "kinetic_energy": "C 73%, O 26%", "motion": "stretches C–O antisymmetrically"}, {"frequency_cm-1": 1422, "symmetry": "A2", "relative_intensity": null, "raman_active": true, "kinetic_energy": "C 72%, O 28%", "motion": "stretches C–O antisymmetrically"}, {"frequency_cm-1": 1514, "symmetry": "B2 (∥ b)", "relative_intensity": 15, "raman_active": true, "kinetic_energy": "C 70%, O 30%", "motion": "stretches C–O antisymmetrically"}, {"frequency_cm-1": 1519, "symmetry": "B1 (∥ a)", "relative_intensity": 3, "raman_active": true, "kinetic_energy": "C 70%, O 30%", "motion": "stretches C–O antisymmetrically"}, {"frequency_cm-1": 1544, "symmetry": "A2", "relative_intensity": null, "raman_active": true, "kinetic_energy": "C 70%, O 30%", "motion": "stretches C–O antisymmetrically"}, {"frequency_cm-1": 1548, "symmetry": "A1 (∥ c)", "relative_intensity": 42, "raman_active": true, "kinetic_energy": "C 70%, O 30%", "motion": "stretches C–O antisymmetrically"}]}, "ground_state": {"method": "r²SCAN", "program": "dft", "energy_above_hull_meV_per_atom": 0, "magnetic_order": "ferromagnetic"}, "notes_on_the_results": {"notes": ["The Born charges, as means over directions and each element's atoms, are 1.19 for K, 1.87 for Cu, 2.14 for C and −1.42 for O. A line's dipole needn't follow from the mean Born charges, since their principal values run from 0.84 to 2.81 for Cu, from 0.26 to 3.80 for C and from −3.19 to −0.64 for O.", "The remaining notes are on the crystal's structure and ground state.", "Without a U, the gap in r²SCAN of a compound with moments on an open d shell can be several times too narrow."]}, "run_times": {"this_property": ["r²SCAN finite-difference Γ-point phonons with their ground state (22 atoms, 75 k-points, spin-polarised): 6.2 min on 16 vCPUs (AMD EPYC).", "r²SCAN single point with Berry-phase polarisation, 34 runs (22 atoms, 5×5×5 k-mesh, spin-polarised): 21 to 76 s each on 16 vCPUs, summing to 19 min.", "HSE06 single point (22 atoms, 12 k-points, spin-polarised): 34 s on 16 vCPUs (AMD EPYC).", "HSE06 DFPT permittivity and Born charges with their ground state (22 atoms, 12 k-points, further k-points of its own for the field's response, spin-polarised): 2.4 min on 32 vCPUs (AMD EPYC).", "Together these used 8.1 vCPU-hours."]}}